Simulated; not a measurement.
{"formula": "Hf3SiO8", "space_group": "I-42m", "property": "Seebeck coefficient against doping and temperature", "of": {"carriers": "holes"}, "method": {"name": "Boltzmann equation at a constant relaxation time, on r²SCAN's bands with spin–orbit coupling", "program": "The DFT code and BoltzTraP2 26.3.1"}, "notes": ["BoltzTraP2 interpolated the bands from 136 k-points that symmetry leaves distinct, and misses further points near the edges by about 1 meV.", "Each mass is that of one parabolic band with as many holes and the same conductivity or Seebeck coefficient.", "The values without an axis are for grains of all orientations side by side.", "While one sign of carrier conducts, the coefficient depends on how the relaxation time changes with energy, and not on its length. The second set of values has scattering in proportion to the density of states, which in doped crystals missed measurements by more, nearly always falling short, and sometimes had the wrong sign.", "Doping only moves the Fermi level in the static crystal's bands, which is crude at 10²¹ per cm³. Phonon drag and polarons are left out, and whether the crystal can be so doped or so heated isn't calculated.", "The remaining notes are on the crystal's structure and ground state.", "The gap in r²SCAN is typically 20 to 30% too narrow, by our tests."], "caution": "Some of these results are doubtful; see the notes after them.", "structure": {"cell": {"a": 4.934, "c": 10.405}, "sites": [["Hf", "2a", 0, 0, 0], ["Hf", "4d", 0, 0.5, 0.25], ["Si", "2b", 0, 0, 0.5], ["O", "8i", 0.19, 0.19, 0.1614], ["O", "8i", 0.2026, 0.2026, 0.4162]], "relaxed_in": "r²SCAN", "starting_structure": "an ordered model of a disordered alloy, made by putting other elements into a structure from the Materials Project or the Crystallography Open Database and relaxing it with the learned potential PET-OMat"}, "values": {"net_doping_per_cm3": [1e+18, 1e+19, 1e+20, 1e+21], "seebeck_coefficient_microvolt_per_K": {"300 K": [716, 518, 325, 165], "600 K": [822, 624, 426, 235], "900 K": [858, 659, 461, 264]}, "seebeck_coefficient_with_scattering_by_density_of_states_microvolt_per_K": {"300 K": [619, 421, 229, 78], "600 K": [745, 547, 351, 173], "900 K": [812, 614, 416, 227]}, "seebeck_coefficient_by_axis_microvolt_per_K": {"a": {"300 K": [713, 515, 322, 164], "600 K": [824, 626, 428, 237], "900 K": [861, 663, 465, 268]}, "c": {"300 K": [722, 524, 331, 168], "600 K": [819, 620, 423, 229], "900 K": [850, 651, 453, 254]}}, "conductivity_over_relaxation_time_1e18_per_ohm_m_s": {"300 K": [0.0098, 0.098, 0.97, 8.9], "600 K": [0.0081, 0.081, 0.8, 7.7], "900 K": [0.0069, 0.069, 0.68, 6.6]}, "conductivity_over_relaxation_time_by_axis_1e18_per_ohm_m_s": {"a": {"300 K": [0.01, 0.1, 0.99, 9.0], "600 K": [0.0083, 0.083, 0.82, 7.9], "900 K": [0.0071, 0.071, 0.71, 6.9]}, "c": {"300 K": [0.0092, 0.092, 0.91, 8.8], "600 K": [0.0077, 0.077, 0.77, 7.4], "900 K": [0.0064, 0.064, 0.63, 6.1]}}, "fermi_level_below_the_valence_band_top_eV": {"300 K": [-0.14, -0.08, -0.02, 0.06], "600 K": [-0.36, -0.24, -0.12, 0.01], "900 K": [-0.59, -0.42, -0.24, -0.05]}, "conductivity_mass_in_electron_masses": {"300 K": [2.9, 2.9, 2.9, 3.2], "600 K": [3.5, 3.5, 3.5, 3.6], "900 K": [4.1, 4.1, 4.1, 4.3]}, "seebeck_mass_in_electron_masses": {"300 K": [5.6, 5.6, 5.8, 7.0], "600 K": [6.4, 6.4, 6.4, 6.4], "900 K": [5.6, 5.6, 5.6, 5.5]}, "highest_power_factor_over_relaxation_time_1e10_W_per_m_K2_s": {"300 K": 24, "600 K": 43, "900 K": 46}, "doping_at_that_power_factor_per_cm3": {"300 K": 1e+21, "600 K": 1e+21, "900 K": 1e+21}, "seebeck_coefficient_at_that_power_factor_microvolt_per_K": {"300 K": 165, "600 K": 235, "900 K": 264}, "gap_of_these_bands_eV": 5.14}, "ground_state": {"method": "r²SCAN", "program": "dft", "energy_above_hull_meV_per_atom": 58, "magnetic_order": "none"}, "notes_on_the_results": {"notes": ["The bands have a gap of 5.14 eV, against a gap of 5.15 eV without spin–orbit coupling.", "Within 0.3 eV of their top, the valence bands have maxima at the zone-boundary point k = (0, 0, 1) (one valley, shared by 2 bands) and at a point near k = (0.29, 0, 0) (4 valleys, with one spin, 0.10 eV lower). Here k is in the reciprocal axes of the conventional cell. Valleys with a barrier of under 15 meV between them count as one. Where the coupling parts the spins, a valley that is named for a point may lie beside it.", "The highest power factor is sought among the dopings of 10¹⁷ to 10²¹ per cm³ that give the coefficient the carriers' own sign, and leave the Fermi level within 0.5 eV of the gap. At 300, 600 and 900 K it is still rising at one of those limits."], "on_the_method": {"known_error": "In our only tests with gaps over 1 eV in r²SCAN, on three oxides and TiCoSb, whose gaps reach 2.2 eV, it fell short of all 14 measured coefficients, typically by a third."}}, "run_times": {"this_property": ["r²SCAN+SOC single point with band energies, 2 runs (12 atoms, 75 k-points): 17 s (bands at 38 k-points) and 37 s (bands at 138 k-points) on 16 vCPUs.", "BoltzTraP2, band interpolation and Boltzmann transport (12 atoms, 22 bands, 136 irreducible k-points): 13 s on 4 vCPUs (AMD EPYC).", "BoltzTraP2, band interpolation and search for valleys (12 atoms, 22 bands, 136 irreducible k-points): 3 s on 4 vCPUs (AMD EPYC).", "Together these used 15 vCPU-minutes."]}}